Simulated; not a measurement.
{"formula": "Ca2CoSi2", "space_group": "C2/m", "property": "magnetic moments under pressure", "method": {"name": "r²SCAN, from cells of slightly less and more volume with the shape and atoms relaxed, at 0 K", "program": "dft", "known_error": "In our tests of r²SCAN on three strongly magnetic metals, the net moment's fall with pressure was within 12% of the measured one in two of them, but three times too small in YFe₂, and in 29 crystals whose d ln m/d ln V was 1 or more, another meta-GGA found no magnetic order in half, and typically differed by a factor of two in the rest."}, "notes": ["The remaining notes are on the crystal's structure and ground state.", "r²SCAN puts the magnetic metals Cr, Fe and Co too low in energy beside many of their compounds, so one that has been made can seem unstable, most of all where that element is among its competing phases."], "caution": "The crystal's structure or ground state is in some doubt; see the notes after the results.", "values": {"log_moment_slope_with_log_volume": 3.44, "hydrostatic_bulk_modulus_GPa": 57.1}, "structure": {"cell": {"a": 10.885, "b": 4.177, "c": 10.15, "beta": 120.45}, "sites": [["Ca", "4i", -0.0045, 0, 0.3288], ["Ca", "4i", 0.1878, 0, 0.1046], ["Co", "4i", 0.277, 0, 0.6233], ["Si", "4i", 0.3319, 0, 0.4353], ["Si", "4i", 0.5042, 0, 0.1254]], "relaxed_in": "r²SCAN", "starting_structure": "a guess, made by putting other elements into a structure that a learned potential had relaxed, and scaling its cell"}, "ground_state": {"method": "r²SCAN", "program": "dft", "energy_above_hull_meV_per_atom": 106, "magnetic_order": "antiferromagnetic"}, "notes_on_the_results": {"notes": ["With 2% less and more volume (steps of 0.02 in ln V), and the shape and atoms relaxed, in the same magnetic order, the pressure changes by +1.20 and −1.09 GPa, which is a bulk modulus of 57.1 GPa. Each 1% of volume changes a by 0.55%, b by 0.20% and c by 0.26%, and the angles too.", "The integral of the spin density's size, which is 0.25 μB per atom, changes by −6.99% when squeezed and by +6.76% when stretched, so d ln m/d ln V is 3.44.", "The remaining notes are on the crystal's structure and ground state.", "DFT often gives a metal weak moments that the real one lacks, so this one's may not be real."]}, "run_times": {"this_property": ["r²SCAN relaxation in a fixed cell, 9 runs (20 atoms, 270 k-points, spin-polarised): from 2.4 min (4 steps) to 7.4 min (5 steps) on 16 vCPUs (Intel Xeon), summing to 36 min."]}}